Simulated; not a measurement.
{"formula": "Rb2KScF6", "space_group": "Fm-3m", "property": "band gap", "method": {"name": "HSE06, without phonons or spin–orbit coupling, but for the values that name the coupling", "program": "dft"}, "notes": ["The remaining notes are on the crystal's structure and ground state.", "A real form can lie above another if it is made at high pressure or temperature. DFT can also misrank two forms, as r²SCAN puts rutile above anatase, and hcp Co above bcc."], "values": {"band_gap_eV": 8.68, "gap_type": "direct", "valence_top_at": "Γ", "conduction_bottom_at": "Γ", "least_direct_gap_eV": 8.68, "band_gap_with_spin_orbit_eV": 8.68}, "structure": {"cell": {"a": 9.021}, "sites": [["Rb", "8c", 0.25, 0.25, 0.25], ["K", "4a", 0, 0, 0], ["Sc", "4b", 0.5, 0.5, 0.5], ["F", "24e", 0.2771, 0, 0]], "relaxed_in": "r²SCAN", "starting_structure": "a measured one from the Crystallography Open Database"}, "ground_state": {"method": "r²SCAN", "program": "dft", "energy_above_hull_meV_per_atom": 10, "band_gap_eV": 7.43, "magnetic_order": "none"}, "notes_on_the_results": {"notes": ["Spin–orbit coupling doesn't change the gap in r²SCAN on this structure, and so is taken not to change HSE06's.", "The remaining notes are on the crystal's structure and ground state.", "The crystal lies 10 meV per atom above another structure of this formula, a measured one (COD 4030834) in space group P2_1/c."], "on_the_method": {"known_error": "In our tests on 19 halides to which it gave over 6 eV, HSE06 was 2 eV narrower than the measured gap on average."}}, "run_times": {"this_property": ["HSE06 single point with band energies (10 atoms, 3×3×3 k-mesh, bands at 3 k-points): 10 s on 16 vCPUs (AMD EPYC).", "r²SCAN+SOC single point with band energies (10 atoms, 4×4×4 k-mesh, with a search for the band edges over many further k-points): 5 s on 16 vCPUs (AMD EPYC).", "Together these used 4.0 vCPU-minutes.", "Of these, the runs added for a study of the band edges with spin–orbit coupling (methods run: r²SCAN+SOC) used 80 vCPU-seconds.", "A calculation may also rest on runs that weren't added for it."]}}